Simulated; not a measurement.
{"formula": "Mg8Ni2Ir", "space_group": "C2/m", "property": "electric field gradients and quadrupole couplings", "method": {"name": "r²SCAN", "program": "our DFT code", "known_error": "These runs use's own PAW data, which differ from the ground state's."}, "notes": ["The gradients are for atoms at rest. Vzz is the tensor's principal value of largest size. A coupling is the size of eQVzz/h, for the isotope's tabulated quadrupole moment Q (Stone, IAEA, INDC(NDS)-0833, 2021). A site's number counts its element's sites in the structure's order.", "Spin–orbit coupling is left out, which can move the gradients at and beside Ir. In our tests it moved some heavy elements' by next to nothing, and Bi's in Bi₂Se₃ by over half."], "caution": "Some of these results are doubtful; see the notes after them.", "values": {"sites": {"Mg1": {"Vzz_1e21_V_per_m2": 1.85, "asymmetry": 0.52, "isotope": "25Mg", "quadrupole_coupling_size_MHz": 8.88, "highest_NQR_line_MHz": 2.54}, "Mg2": {"Vzz_1e21_V_per_m2": -1.12, "asymmetry": 0.2, "isotope": "25Mg", "quadrupole_coupling_size_MHz": 5.37, "highest_NQR_line_MHz": 1.6}, "Mg3": {"Vzz_1e21_V_per_m2": 0.99, "asymmetry": 0.19, "isotope": "25Mg", "quadrupole_coupling_size_MHz": 4.78, "highest_NQR_line_MHz": 1.42}, "Mg4": {"Vzz_1e21_V_per_m2": 1.12, "asymmetry": 0.49, "isotope": "25Mg", "quadrupole_coupling_size_MHz": 5.4, "highest_NQR_line_MHz": 1.55}, "Ni": {"Vzz_1e21_V_per_m2": 0.69, "asymmetry": 0.15, "isotope": "61Ni", "quadrupole_coupling_size_MHz": 2.7, "highest_NQR_line_MHz": 1.35}, "Ir": {"Vzz_1e21_V_per_m2": -8.17, "asymmetry": 0.47, "Vzz_axis": "at 43° to its shortest bond (to Mg)", "isotope": "191Ir", "quadrupole_coupling_size_MHz": 161, "highest_NQR_line_MHz": 83.5}}}, "structure": {"cell": {"a": 14.04, "b": 4.391, "c": 6.684, "beta": 114.44}, "sites": [["Mg", "4i", 0.1182, 0, 0.4465], ["Mg", "4i", 0.1726, 0, 0.9214], ["Mg", "4i", 0.3439, 0, 0.7845], ["Mg", "4i", 0.4652, 0, 0.257], ["Ni", "4i", 0.2936, 0, 0.3436], ["Ir", "2a", 0, 0, 0]], "relaxed_in": "r²SCAN", "starting_structure": "a calculated one from the Alexandria database"}, "ground_state": {"method": "r²SCAN", "program": "our DFT code", "energy_above_hull_meV_per_atom": 78, "magnetic_order": "none"}, "notes_on_the_results": {"notes": ["By Löwdin's projections in our DFT code, Ir's d orbitals hold 8.78 electrons, and dxy + dx²−y² − (dxz + dyz)/2 − dz² is +0.02, with z along the axis of Vzz. These counts move charge from anions to cations, so they compare only between sites with like neighbours, and to about 0.03 electron. A positive imbalance makes Vzz more positive, but uneven p orbitals, which aren't counted, often outweigh it.", "The gradient at Ir is less sure than the known error says.", "The gradient at Ni is less sure than the known error says. In our repeats of gradients over 0.3 × 10²¹ V/m² that passed our other checks, our DFT code's and VASP's sizes differed by over a quarter at 17 of 48 sites of Ni, against 4% of the sites of most other elements.", "At Mg1, Mg2, Mg3, Mg4 and Ni, a coarser mesh of k-points may change the gradient by up to a quarter, or by 0.04 × 10²¹ V/m² where it is small."]}, "run_times": {"this_property": ["Our DFT code, r²SCAN single point with electric field gradients (11 atoms, 1,024 k-points): 1.7 min on 4 vCPUs (Intel Xeon).", "Our DFT code, r²SCAN single point with electric field gradients on a coarser k-mesh as a check (11 atoms, 480 k-points): 72 s on 4 vCPUs (Intel Xeon).", "Our DFT code, r²SCAN single point (11 atoms, 480 k-points): 16 s on 16 vCPUs (AMD EPYC).", "Together these used 16 vCPU-minutes."]}}